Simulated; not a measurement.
{"material": "amorphous Si₅₂La₂₅Ba₂₃ oxide", "nominal_atomic_percent": {"Ba": 8.7, "La": 9.45, "O": 62.19, "Si": 19.66}, "how_its_cells_were_made": "The learned potential PET-MAD-S 1.6 cooled 6 melts of about 102 atoms (starting temperature 3700 to 4400 K) at 82 to 96 K/ps, with its pressure corrected to DFT's, to 45% of their starting temperature, and then to 300 K in a few ps. VASP, in r²SCAN+rVV10 without spin, then relaxed each glass's atoms and volume at 0 K. Springs kept the hot anions from pairing. So fast a quench leaves more disorder than a real glass has, and the composition may really crystallise or unmix.", "cell": "Number 5 of 6. One cell's values scatter about the glass's.", "atoms_in_the_cell": {"Ba": 8, "La": 10, "O": 63, "Si": 20}, "structure": {"method": "A learned potential's quench, last relaxed in r²SCAN+rVV10 by our DFT code.", "cubic_cell_side_angstrom": 11.492, "positions_angstrom": {"Ba": [[9.51, 5.6, 4.81], [0.19, 10.99, 8.21], [5.1, 0.3, 9.39], [8.5, 1.71, 5.21], [4.61, 4.06, 9.56], [6.46, 6.91, 7.42], [6.74, 3.61, 2.19], [1.05, 0.58, 3.88]], "La": [[6.52, 10.61, 1.47], [2.3, 6.7, 6.94], [0.81, 3.32, 7.56], [5.0, 10.0, 5.9], [1.6, 5.19, 3.78], [2.51, 9.79, 0.43], [1.21, 2.58, 11.37], [6.39, 6.73, 0.08], [9.57, 6.1, 9.73], [4.81, 4.0, 5.67]], "O": [[4.59, 8.32, 0.73], [2.02, 4.46, 9.96], [6.71, 5.53, 4.56], [3.75, 1.42, 4.99], [7.72, 7.56, 9.78], [10.22, 11.24, 4.45], [6.35, 8.13, 5.06], [0.28, 6.68, 5.36], [0.22, 3.21, 3.55], [0.85, 8.91, 4.01], [9.44, 11.19, 0.44], [3.15, 8.85, 2.66], [3.0, 7.48, 4.82], [8.06, 10.31, 5.64], [6.98, 10.16, 10.45], [4.47, 11.26, 0.59], [5.51, 7.16, 2.77], [3.62, 2.1, 11.24], [0.3, 5.85, 8.66], [3.11, 6.39, 1.91], [4.9, 4.85, 0.74], [6.61, 2.34, 9.93], [5.51, 11.2, 3.75], [0.73, 1.88, 9.31], [4.98, 7.05, 9.79], [10.92, 4.11, 1.09], [9.58, 9.21, 10.28], [10.11, 8.79, 1.44], [2.17, 0.64, 1.35], [4.03, 8.31, 7.7], [3.63, 11.39, 7.25], [1.5, 1.31, 6.4], [9.96, 8.58, 5.01], [4.4, 5.48, 7.26], [9.13, 3.61, 3.11], [8.98, 3.54, 9.04], [2.37, 7.14, 9.59], [8.44, 9.7, 3.16], [7.53, 4.67, 10.79], [7.25, 3.59, 6.86], [2.31, 4.01, 1.48], [6.1, 2.28, 4.31], [9.42, 6.26, 0.59], [8.77, 5.66, 7.56], [7.54, 8.56, 1.06], [7.76, 1.1, 1.83], [9.26, 0.24, 7.51], [4.1, 4.47, 3.33], [0.39, 6.2, 11.28], [0.65, 8.88, 6.69], [0.31, 10.1, 11.27], [2.09, 4.56, 5.92], [8.1, 9.39, 8.11], [9.96, 3.5, 6.6], [2.95, 10.24, 4.81], [10.47, 1.69, 1.77], [8.13, 7.16, 3.12], [11.29, 6.21, 2.56], [3.65, 2.55, 7.4], [3.49, 9.49, 9.96], [8.9, 2.34, 11.31], [6.51, 11.32, 7.29], [4.46, 1.71, 2.37]], "Si": [[9.25, 10.0, 4.57], [9.11, 1.2, 0.96], [2.48, 8.86, 4.19], [6.63, 7.02, 3.97], [8.03, 10.78, 7.23], [10.87, 5.79, 1.09], [7.92, 3.16, 10.26], [10.28, 9.82, 0.15], [4.97, 1.22, 3.87], [8.01, 9.17, 9.74], [3.68, 4.79, 1.78], [4.11, 7.65, 2.09], [8.67, 4.02, 7.47], [3.12, 1.25, 6.58], [3.69, 1.14, 1.03], [0.05, 8.28, 5.33], [3.81, 8.05, 9.3], [8.68, 8.4, 2.16], [10.53, 3.22, 2.46], [1.32, 5.9, 9.94]]}}, "density": {"method": "The volume that VASP's r²SCAN+rVV10 gave after the learned potential's quench.", "known_error": "It was 4% from the measured density (root mean square) in 45 oxide glasses and dense films.", "g_per_cm3": 4.44}, "thermal_conductivity": {"method": "Calculated by the harmonic theory of Allen and Feldman, in r²SCAN+rVV10 without spin, by our plane-wave PAW DFT code. That relaxed the cell's atoms again at its volume, to 0.003 eV/Å, and found its force constants by perturbation theory, at 500 eV and Γ. They were interpolated to 4×4×4 wavevectors, with the long-ranged forces of the Born charges. A mode's diffusivity sums its couplings to the others by the heat flux, and we gave that sum's delta function a Gaussian's standard deviation of 1.1 meV, which is four spacings of the lower half of the modes. The modes have Bose–Einstein statistics, and the structure is frozen at every temperature. Anharmonicity, the long free paths of sound waves, any electrons' heat and a film's interfaces are left out.", "known_error": "It usually reads low, and it failed its check on films. For about 55 bulk oxide glasses at room temperature, it gave a median 0.8 of the measured value, and 0.65 to 1.1 for eight in ten. About a quarter of those were measured as diffusivities, which we multiplied by our own heat capacities. For 19 oxide and nitride films the median was 0.8 too, but that range was 0.5 to 1.6, and it predicted the changes between one laboratory's films no better than assuming none. In–Zn and In–Ga–Zn oxides read 0.45 to 0.75, and no oxide of Hf or Zr could be checked. Other temperatures are nearly unchecked, and the cold values can be much lower still, as Si₃N₄'s was at 100 K.", "at_300_k_w_per_m_k": 0.556, "along_x_y_and_z_at_300_k_w_per_m_k": [0.528, 0.528, 0.612], "by_temperature_w_per_m_k": {"100 K": 0.325, "150 K": 0.415, "200 K": 0.477, "250 K": 0.522, "300 K": 0.556, "400 K": 0.602, "500 K": 0.631, "600 K": 0.65}}, "dielectric_response": {"method": "Perturbation theory in r²SCAN+rVV10 by our DFT code, on a shifted 2×2×2 mesh, with the ions' part from the harmonic modes at Γ. One soft mode can dominate that part in a cell.", "known_error": "These weren't themselves checked against measurements. In 356 oxide cells both constants were a median 2% above those of a method in VASP, whose static constant erred by about 25% against measured oxides. That one was 1.6 to 1.8 times too high for five of nine films with much La or Zr, and only 0.4 to 0.6 of the four highest measured constants, those of Nb₂O₅, SrTa₂O₆, LaLuO₃ and a bismuth borate.", "electronic_dielectric_constant": 3.06, "static_dielectric_constant": 11.5, "mean_born_charges_e": {"Ba": 2.68, "La": 3.95, "O": -1.97, "Si": 3.17}}, "run_times": ["r²SCAN+rVV10 relaxation, perturbation theory with a field and Allen–Feldman sums in our DFT code (101 atoms): 596 s on 16 vCPUs (AMD EPYC)."]}